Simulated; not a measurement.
{"formula": "Y8CN3", "space_group": "R-3m", "property": "phonon-limited electrical resistivity", "method": {"name": "An attempt at harmonic phonons and their coupling to the electrons by linear response in r²SCAN, without spin–orbit coupling, and then at the Boltzmann equation, whose result our own script scales to the converged plasma energy", "program": "dft", "known_error": "In our tests it gave 0.35 to 1.6 times the measured resistivities of 37 compounds, and typically 0.85 times."}, "notes": ["The second relaxation and the linear response have no dispersion forces."], "caution": "Some of these results are doubtful; see the notes after them.", "values": {"resistivity_300K_microohm_cm": null}, "structure": {"cell": {"a": 7.069, "c": 17.793}, "sites": [["Y", "6c", 0, 0, 0.2592], ["Y", "18h", 0.1652, 0.8348, 0.5914], ["C", "3a", 0, 0, 0], ["N", "9e", 0.5, 0, 0]], "relaxed_in": "r²SCAN+rVV10", "starting_structure": "a calculated one from the Alexandria database"}, "ground_state": {"method": "r²SCAN+rVV10", "program": "dft", "energy_above_hull_meV_per_atom": 52, "magnetic_order": "antiferromagnetic"}, "notes_on_the_results": {"notes": ["No value is given. The ground state has moments, which a run in PBEsol didn't keep, and this calculation is of the crystal without them.", "The run's numbers follow all the same. They may be far off.", "The DFT code relaxed the crystal again in r²SCAN, where its volume is 0.2% larger. Linear response gave its harmonic phonons and their coupling to the electrons, on a mesh that stands for a supercell 12 Å wide. The electrons' smearing of 0.4 eV, with which the phonons were calculated, can hide a weak charge-density wave. For the sums over the Fermi surface, the phonons and their coupling were interpolated onto a much denser mesh.", "By the Boltzmann equation, phonons give a perfect crystal 41.9 μΩ cm at 300 K, as the inverse of its mean conductivity. It is 31.6 in the plane of a and b, and 120 along c.", "Carriers, in r²SCAN: a plasma energy of 3.17 eV, 0.56 states per eV per atom at the Fermi level, and a root mean square speed of 0.38 × 10⁶ m/s. The plasma energy is a root mean square over directions. It is 3.66 in the plane of a and b, and 1.84 along c.", "Scattering: λ = 0.36, and λ_tr = 0.39 with each collision counted by how much it turns the current. Half of λ_tr comes from phonons under 21.8 meV. The lifetime, by Drude's formula, is 11.6 fs.", "In μΩ cm, the resistivity is 1207 λ_tr over the square of the plasma energy in eV, times 0.90 for how fully 300 K excites the phonons, and times 0.98 for the rest: the current favours the states that scatter least, and the bands change within kT of the Fermi level. With only the temperature and the phonons' excitation changed, as in Ziman's formula, it rises by 0.397% per K at 300 K, and falls to 4.77 μΩ cm at 77 K, where that formula errs high. Half of the resistivity at 77 K comes from phonons under 17.9 meV.", "The mean free path, weighted by the current, is 4.67 nm. A square wire 8 nm wide along the best of three directions at right angles would have 45.4 μΩ cm, if its walls scatter every electron diffusely. Wires in other directions may differ: in our two tests on cubic metals, they gave up to 7% more in NiAl, and about twice as much in ReO₃.", "By Drude's formula, the resistivity is scaled from the plasma energy on the Fermi surface's mesh to the converged one. The mean free path isn't scaled, and its change with the mesh isn't given. With an eighth of the points on the mesh for the Fermi surface, the resistivity comes out 1% lower, and the wire's differs by 1%. The full mesh's density of states is within 3% of the converged one. The phonons' own mesh wasn't refined. The phonons were calculated directly at none of the wavevectors that would double the primitive cell, so an instability there could be missed.", "The remaining notes are on the crystal's structure and ground state.", "Only some starts reach its moments, and DFT often gives such a metal moments that the real one lacks, so this one's may not be real."]}, "run_times": {"this_property": ["r²SCAN single point, 2 runs (12 atoms): 7 s (50 k-points) and 19 s (7×7×7 k-mesh) on 4 vCPUs (Intel Xeon).", "r²SCAN relaxation (12 atoms, 196 k-points, 4 steps): 8 s on 16 vCPUs (Intel Xeon).", "r²SCAN DFPT electron–phonon coupling with its ground state, Boltzmann resistivity and Eliashberg equations (12 atoms, 243 k-points, 9-point q-mesh, 4,608-point fine k- and q-mesh): 3.8 h on 60 vCPUs (Intel Xeon).", "Together these used 230 vCPU-hours."]}}